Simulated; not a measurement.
{"formula": "RbAs", "space_group": "P2_12_12_1", "property": "second-order optical susceptibility", "method": {"name": "r²SCAN perturbation theory to third order, for the electrons at low frequency with the ions held, on the structure from r²SCAN+rVV10", "program": "The DFT code, with our own scripts for the figures over directions", "known_error": "In our tests on CdTe, ZnGeP₂, GaAs and ZnO, whose gaps in r²SCAN are under 1.5 eV, the largest entries were 1.2, 1.2, 1.35 and 3.2 times those measured with infrared light (ZnO's by Zu et al., arXiv:2304.14532), and a smaller entry was far rougher."}, "notes": ["The response has local fields but no excitons, and keeps r²SCAN's own gap, which is about 0.9 eV on its k-mesh, though a mesh can miss the band edges.", "d is half of χ⁽²⁾, in Voigt's notation with x, y and z along a, b and c. Symmetry, and Kleinman's at low frequency, gives the entries that aren't listed, and all change sign in the inverted crystal.", "A powder's d is Kurtz and Perry's root mean square over orientations, which ignores phase matching. The largest d is a size, without its sign.", "Miller's ratio is the powder's d over the cube of the mean linear susceptibility."], "caution": "The crystal's structure or ground state is in some doubt; see the notes after the results.", "values": {"powder_d_pm_per_V": 4.09, "largest_d_with_pump_and_harmonic_polarised_alike_pm_per_V": 5.59, "light_polarised_for_that_d": "at θ = 55° from z and φ = 45° from x", "d_pm_per_V": {"d14": -4.84}, "refractive_indices_for_light_polarised": {"along a": 3.045, "along b": 2.242, "along c": 2.233}, "miller_ratio_pm_per_V": 0.026}, "structure": {"cell": {"a": 6.56, "b": 6.88, "c": 11.98}, "sites": [["Rb", "4a", 0.0959, 0.1122, 0.4153], ["Rb", "4a", 0.1723, 0.3378, 0.78], ["As", "4a", 0.0913, 0.5727, 0.5286], ["As", "4a", 0.1738, 0.1811, 0.1086]], "relaxed_in": "r²SCAN+rVV10", "starting_structure": "a measured one from the Crystallography Open Database"}, "ground_state": {"method": "r²SCAN+rVV10", "program": "dft", "energy_above_hull_meV_per_atom": 0, "magnetic_order": "none"}, "notes_on_the_results": {"notes": ["The remaining notes are on the crystal's structure and ground state.", "At its size, the gap in r²SCAN+rVV10 is typically 20 to 40% too narrow, by our tests, and can be under half the real one."]}, "run_times": {"this_property": ["r²SCAN DFPT Raman tensors and χ⁽²⁾ with their ground state (16 atoms, 32 k-points, 405-point k-mesh for the density and further k-points of its own for the field's response): 27 min on 16 vCPUs (Intel Xeon)."]}}